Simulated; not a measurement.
{"formula": "RhIrZn4Ge2", "space_group": "P-6m2", "property": "plasma frequency and Fermi velocity", "method": {"name": "r²SCAN", "program": "The DFT code and BoltzTraP2 26.3.1", "known_error": "In our tests on 28 metals, its plasma frequencies missed the measured ones by 13% in the median and were mostly too high, most of all in the magnets Fe and FeSn, at 1.7 and 2.6 times the measured."}, "notes": ["BoltzTraP2 interpolated the bands from 150 irreducible k-points. The sums over the Fermi surface are at 300 K, without spin–orbit coupling. The plasma frequency is Drude's, unscreened. All electrons are taken to have one mean free path λ, which isn't calculated. Correlations that make electrons heavier are left out."], "structure": {"cell": {"a": 4.144, "c": 8.225}, "sites": [["Rh", "1a", 0, 0, 0], ["Ir", "1d", "1/3", "2/3", 0.5], ["Zn", "2g", 0, 0, 0.319], ["Zn", "2h", "1/3", "2/3", 0.1777], ["Ge", "1e", "2/3", "1/3", 0], ["Ge", "1f", "2/3", "1/3", 0.5]], "relaxed_in": "r²SCAN", "starting_structure": "a calculated one from the Open Quantum Materials Database"}, "values": {"plasma_frequency_eV": 5.6, "rms_fermi_velocity_1e5_m_per_s": 10.2, "resistivity_times_mean_free_path_1e-16_ohm_m2": 16.5, "lowest_plasma_frequency_eV": 2.35, "highest_plasma_frequency_eV": 6.65, "resistivity_times_mean_free_path_along_best_axis_1e-16_ohm_m2": 11.8, "resistivity_times_mean_free_path_along_worst_axis_1e-16_ohm_m2": 83.4}, "ground_state": {"method": "r²SCAN", "program": "dft", "energy_above_hull_meV_per_atom": 15, "magnetic_order": "none"}, "notes_on_the_results": {"notes": ["The plasma frequency is 6.65 eV in the ab plane and 2.35 along c, with a root mean square of 5.60. On their own k-mesh, these sums have 0.17 states per eV and atom at the Fermi level.", "The resistivity times λ is 11.8 × 10⁻¹⁶ Ω m² in the ab plane and 83.4 along c, with a harmonic mean of 16.5."]}, "run_times": {"this_property": ["r²SCAN single point with band energies, 2 runs (8 atoms, 500 k-points): 18 s (bands at 64 k-points) and 24 s (bands at 150 k-points) on 4 vCPUs (AMD EPYC).", "r²SCAN single point with band energies (8 atoms, 500 k-points, bands at 320 k-points): 13 s on 16 vCPUs (AMD EPYC).", "BoltzTraP2, band interpolation and Boltzmann transport, 2 runs (8 atoms, 4 bands): 7 s (64 irreducible k-points) and 8 s (150 irreducible k-points) on 4 vCPUs (AMD EPYC).", "Together these used 7.3 vCPU-minutes."]}}